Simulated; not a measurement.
{"formula": "Dy4Ir7Ge6", "space_group": "Im-3m", "property": "optical response and colour of a metal", "method": {"name": "r²SCAN", "program": "our DFT code", "known_error": "In our tests on 21 metals, its reflectance near 633 nm missed the measured one by 4 percentage points in the median, but by 19 to 28 in copper, TiN and AuAl₂, and in an earlier test by 38 in VN."}, "notes": ["The spectrum is that of independent particles, without local fields or spin–orbit coupling. The free electrons' damping isn't calculated, but taken as 0.1 eV. The transitions between bands are smeared by 0.1 eV, and their lifetimes, which would smooth peaks and dips, are left out.", "A reflectance is a flat surface's at normal incidence, and the colour is that of its mirror reflection in daylight. They and ε are means over polarisations. The film is free-standing and has that mean ε, and the sunlight is AM1.5G. The sphere is far smaller than the wavelength, and a value for a range is a mean over photon energy. The dip is the lowest clear local minimum from 390 to 750 nm, and its place is only rough.", "The 4f electrons of Dy are held in the core, so every transition from or to them is missing.", "The lowest plasmon is taken as the first energy at which ε₁ rises through zero with an ε₂ under 2, or under 5 if that zero is sharp. The strongest peak of energy loss can lie far higher. Over 8 eV ε₁ often grazes zero, so the plasmon can be many eV wide, and another zero could have counted. Its energy hasn't been tested against measurement.", "The remaining notes are on the crystal's structure and ground state.", "Dy is calculated as trivalent, with its 4f electrons held in the core, so their moment and levels are left out. Its PAW file is pslibrary's, regenerated with an added f projector that was set by agreement with VASP.", "The ground state's values with spin–orbit coupling are our DFT code's without it, plus the changes that VASP finds in r²SCAN, since our DFT code can't add it with our PAW files that hold 4f electrons in the core."], "values": {"unscreened_plasma_energy_of_free_electrons_eV": 2.51, "lowest_plasmon_eV": 17.66, "interband_onset_eV": null, "reflectance_percent": {"450 nm": 50, "550 nm": 52, "633 nm": 48, "650 nm": 47}, "permittivity_at_633_nm": {"ε1": 22, "ε2": 16}, "dip_in_reflectance": {"wavelength_nm": 410, "reflectance_percent": 47}, "interband_ε2": {"0.5 eV": 31, "0.75 eV": 19, "1 eV": 5.0, "1.25 eV": 8.5, "1.5 eV": 11, "2 eV": 17, "3 eV": 18, "5 eV": 11}, "colour_CIELAB": {"L*": 77, "a*": -5, "b*": 1, "C*": 5}, "sunlight_absorbed_by_an_opaque_piece_percent": 53, "daylight_through_a_10_nm_film_percent": 17, "absorption_of_a_small_sphere_in_water_um2_per_um3": {"400 to 700 nm": 8.1, "700 to 1350 nm": 2.7}, "mean_interband_ε2_from_800_to_2500_nm": 12}, "structure": {"cell": {"a": 8.346}, "sites": [["Dy", "8c", 0.25, 0.25, 0.25], ["Ir", "2a", 0, 0, 0], ["Ir", "12d", 0.25, 0, 0.5], ["Ge", "12e", 0.3195, 0, 0]], "relaxed_in": "r²SCAN", "starting_structure": "a calculated one from the Materials Project"}, "ground_state": {"method": "r²SCAN", "program": "our DFT code", "energy_above_hull_meV_per_atom": 0, "magnetic_order_without_4f_moments": "none"}, "notes_on_the_results": {"notes": ["The mean ε₁ first rises through zero at 0.62 eV, but with an ε₂ of 24 that is too damped to count as a plasmon. The lowest zero that is sharp, or has little loss, is the plasmon at 17.66 eV.", "Up to 8 eV, the mean ε₂ of the transitions between bands has local peaks of 28 at 2.4 eV and 13 at 5.4 eV. It is already over 1 at 0.3 eV, the lowest energy that is looked at, so no onset is given. A clear window, in which it stays under 1 just above the plasmon, is looked for only where the plasmon lies under 5 eV.", "Between 0.5 and 5 eV, a small sphere of it in water absorbs with its most prominent peak at 0.88 eV, where its cross-section for each volume is 7.4 μm² per μm³ and ε is 2.0 + 9.5i. By 5 eV that cross-section has risen further, to 38. The sphere's plasmon needs ε₁ near −3.5 and a small ε₂."]}, "run_times": {"this_property": ["Our DFT code, r²SCAN single point with independent-particle optics (17 atoms, 6×6×6 k-mesh, 266 bands, k·p interpolation between the k-points): 1.8 min on 4 vCPUs (AMD EPYC)."]}}